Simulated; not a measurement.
{"formula": "BaCuTaSe4", "space_group": "P2_1/m", "property": "spin–orbit splittings at the band edges", "method": {"name": "r²SCAN with spin–orbit coupling", "program": "dft", "known_error": "In our tests on 11 semiconductors with no atom heavier than tellurium, r²SCAN's split-off energies were typically 5% under the measured ones (in Carrier and Wei, arXiv:cond-mat/0403409), while its gaps are usually too narrow, and its spin splittings have had only one test against measurement (Sakano et al., arXiv:1205.3005)."}, "notes": ["The bands, and so the gap, were made self-consistent with spin–orbit coupling, with no atom moved.", "The crystal has an inversion, which with time reversal keeps every level twofold, so no band's spins are split.", "Coordinates of k are in the reciprocal axes of the conventional cell.", "The remaining notes are on the crystal's structure and ground state.", "r²SCAN+rVV10 puts Cu's and Ag's filled d levels too high, so such a compound's gap is typically 0.6 to 1.1 eV too narrow, and can close."], "structure": {"cell": {"a": 5.617, "b": 7.402, "c": 9.653, "beta": 106.68}, "sites": [["Ba", "2e", 0.1692, 0.25, 0.3516], ["Cu", "2e", 0.1388, 0.25, 0.7855], ["Ta", "2e", 0.6388, 0.25, 0.7871], ["Se", "2e", 0.7805, 0.25, 0.5696], ["Se", "2e", 0.9886, 0.25, 0.9936], ["Se", "4f", 0.3945, 0.5147, 0.7861]], "relaxed_in": "r²SCAN+rVV10", "starting_structure": "a calculated one from the Alexandria database"}, "values": {"r²SCAN_gap_without_the_coupling_eV": 1.27, "r²SCAN_gap_with_the_coupling_eV": 1.24, "valence_top_at": "zone-boundary point k = (0.5, 0, −0.5)", "conduction_bottom_at": "near k = (0.04, 0, −0.29)", "valence_spin_splitting_meV": 0, "valence_spin_splitting_coefficient_α_eV_Å": 0, "conduction_spin_splitting_meV": 0, "conduction_spin_splitting_coefficient_α_eV_Å": 0}, "ground_state": {"method": "r²SCAN+rVV10", "program": "dft", "energy_above_hull_meV_per_atom": 77, "magnetic_order": "none"}, "notes_on_the_results": {"notes": ["Without the coupling, neither edge is a threefold level that lies clear of the other bands, so no split-off energy is given."]}, "run_times": {"this_property": ["r²SCAN single point (14 atoms, 24 k-points): 14 s on 4 vCPUs (AMD EPYC).", "r²SCAN single point (14 atoms, 108 k-points): 11 s on 16 vCPUs (AMD EPYC).", "r²SCAN single point with band energies (14 atoms, 24 k-points, bands at 78 k-points): 16 s on 16 vCPUs (AMD EPYC).", "r²SCAN single point with band energies, 2 runs (14 atoms, 24 k-points): 24 s (bands at 22 k-points) and 30 s (bands at 32 k-points) on 4 vCPUs (AMD EPYC).", "r²SCAN+SOC single point with band energies (14 atoms, 24 k-points, with a search for the band edges over many further k-points): 23 s on 16 vCPUs (AMD EPYC).", "Together these used 18 vCPU-minutes."]}}